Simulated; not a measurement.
{"formula": "Tl2MnSnF6", "space_group": "R-3", "property": "magnetocrystalline anisotropy and orbital moments", "method": {"name": "r²SCAN with spin–orbit coupling, in the projected form, by second variation", "program": "dft", "known_error": "On insulators with first-row d³ or high-spin d⁵ ions in our tests, it missed the measured anisotropy by up to 0.35 meV per magnetic atom. On eight of those in the DFT code, second variation missed by up to 0.13 meV, which was half of that crystal's measured value, and gave the wrong sign for one with a tiny anisotropy. r²SCAN has no unique form for spins that can tilt. On 60 random magnets with small cells, in the DFT code but with older PAW data and coarser k-meshes, the spin–orbit part in its multicollinear form, which we trust less, differed from the projected form's by a median of 21%, and had the other sign for 6. In the projected form, second variation came within 10% of self-consistent runs for 56 of the 58 of those that had both."}, "notes": ["Spin–orbit coupling is added to the collinear state by second variation. In r²SCAN the spin moments within atomic spheres are Mn ±4.23 μB. This calculation leaves out the U, so its moments and gap differ from the ground state's. Without spin–orbit coupling, and on a rough k-mesh, the gap is about 2.1 eV.", "With so heavy an element, second variation can be a third off a self-consistent result.", "The anisotropy is for 0 K, and includes the dipolar energy. We haven't tested the orbital moments against measurements.", "The remaining notes are on the crystal's structure and ground state.", "In our tests on five chlorides and bromides, the gap in r²SCAN with a U was up to 1.5 eV too narrow. We have tested no fluoride, whose gap may be several eV too narrow.", "With spin–orbit coupling a gap in r²SCAN+U is usually too narrow, so it needn't be nearer the real one than the gap without.", "r²SCAN+U can choose the wrong magnetic order, or give one to a crystal that really has none."], "caution": "Some of these results are doubtful; see the notes after them.", "values": {"anisotropy_constant_MJ_per_m3": 0.023, "anisotropy_energy_meV_per_magnetic_atom": 0.025, "easy_axis": "[0.33 0.63 1]", "hard_axis": "[0.49 1 −0.09]", "direction_is_clear_of_the_known_error": false, "orbital_moments_μB": {"spins along [0.33 0.63 1]": {"Mn": 0.002}, "spins along [1 0.01 0]": {"Mn": 0.002}}}, "structure": {"cell": {"a": 6.375, "c": 14.838}, "sites": [["Tl", "6c", 0, 0, 0.2428], ["Mn", "3a", 0, 0, 0], ["Sn", "3b", 0, 0, 0.5], ["F", "18f", 0.0313, 0.4606, 0.7515]], "relaxed_in": "r²SCAN+U (U = 1.7 eV on Mn)", "starting_structure": "a calculated one from the Alexandria database"}, "ground_state": {"method": "r²SCAN+U", "program": "dft", "energy_above_hull_meV_per_atom": 80, "magnetic_order": "antiferromagnetic"}, "notes_on_the_results": {"notes": ["In the calculated order, spins are opposed in 1/3 of the Mn–Mn pairs at 6.17 Å and in 2/3 at 6.38 Å. The real crystal's pattern can be another.", "The easiest direction comes out as [0.33 0.63 1]. Spins along [1 0.01 0] cost 0.0250 meV per magnetic atom more, and along [0.49 1 −0.09], the hardest, 0.0629. The barrier between the first two is K = 0.0230 MJ/m³. K is less than semilocal functionals usually miss by in an insulator, so which direction is easier isn't settled. The order has less symmetry than the crystal, and this is for the domain whose spins are reversed by the shortest step along [1 2 −1] and kept by that along [211].", "In meV per magnetic atom, the energy along [1 0.01 0] less that along [0.33 0.63 1] is made of +0.0238 from spin–orbit coupling in second variation and +0.0012 from the dipolar fields between the atoms (without a sample's shape). Half the change in each element's spin–orbit energy is Tl +0.0108, Mn +0.0122, Sn +0.0039, F −0.0019. That splits what two elements cause together equally between them, and would add up to the first part if second order were exact.", "Orbital moments are means over a site's atoms, projected on orthogonalised (Löwdin) atomic orbitals, in second variation, and positive where parallel to the atom's spin.", "The dipolar part is summed over the spin density of the run without spin–orbit coupling. It leaves out each atom's field on itself, taking an atom to be all the points that lie nearest to it. With touching spheres as the atoms, it would be −0.0009 meV per magnetic atom, in place of +0.0012.", "In its projected form, r²SCAN sees the spin density only along the direction that is being tested, so a tilt of the spins away from that direction has no exchange field.", "The finest k-mesh has 240 points, with a smearing of 0.05 eV. The directions are compared by their free energies at that smearing. The PAW data and the cutoff, of 627 eV, are the defaults of the DFT code."]}, "run_times": {"this_property": ["r²SCAN single point (20 atoms, 30 k-points, spin-polarised): 39 s on 4 vCPUs (Intel Xeon).", "NumPy and SciPy, dipolar sum over the spin density: 28 s on 4 vCPUs (Intel Xeon).", "r²SCAN single point with force-theorem magnetic anisotropy, continued from the converged state, 2 runs (20 atoms, 30 k-points, spin-polarised): 1.9 min and 6.5 min (240-point k-mesh for the non-self-consistent bands) on 4 vCPUs (Intel Xeon).", "Together these used 38 vCPU-minutes."]}}